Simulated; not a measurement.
{"formula": "FeSi4P4", "space_group": "P1", "property": "point defect", "of": {"defect": "Ge on P's site", "site": ["P", "1a", 0.6341, 0.3998, 0.1177]}, "method": {"name": "r²SCAN supercell at one k-point, searched from several starting structures in PBEsol, corrected for its size, and set against HSE06's band edges", "program": "VASP 6.6.1, with our DFT code for the band edges and the permittivity, our DFT code for the search for higher spins, and pydefect 0.10.1 for the correction", "known_error": "Twenty-four acceptors' levels were 0.26 eV from measured ones on average, and mostly too deep; formation energies were 0.5 eV off for Schottky and Frenkel pairs, nearly all in halides, and a like calculation of neutral oxygen vacancies was 0.8 eV off."}, "notes": ["The remaining notes are on the crystal's structure and ground state.", "The gap in r²SCAN is typically 20 to 30% too narrow, by our tests."], "structure": {"cell": {"a": 4.873, "b": 5.545, "c": 6.06, "alpha": 85.34, "beta": 68.37, "gamma": 70.39}, "sites": [["Fe", "1a", 0, 0, 0], ["Si", "1a", 0.2385, 0.3382, 0.431], ["Si", "1a", 0.3458, 0.5999, 0.8853], ["Si", "1a", 0.681, 0.7771, 0.2165], ["Si", "1a", 0.8473, 0.9715, 0.6973], ["P", "1a", 0.1568, 0.0112, 0.3092], ["P", "1a", 0.3296, 0.2194, 0.7686], ["P", "1a", 0.6341, 0.3998, 0.1177], ["P", "1a", 0.7637, 0.6423, 0.5646]], "relaxed_in": "r²SCAN", "starting_structure": "a calculated one from the Materials Project"}, "values": {"host_band_gap_eV": 1.87, "stable_charges": null, "transition_levels": [{"charges": "+1/0", "above_valence_band_eV": null, "below_conduction_band_eV": null}, {"charges": "0/-1", "above_valence_band_eV": null, "below_conduction_band_eV": null}], "formation_energy_with_fermi_level_at_valence_band_top_eV": {"+1": 0.59, "0": 1.24, "-1": 2.11}, "formation_energy_with_fermi_level_in_mid_gap_eV": 1.18, "growth_for_these_energies": {"favours_the_defect": "most", "chemical_potentials_from_elements_at_0_K_eV": {"Ge": 0.0, "P": -0.38}, "in_equilibrium_with": ["elemental Ge", "elemental Si", "solid FeSi₂ from the Materials Project"]}, "unpaired_electrons": {"+1": 2, "0": 1, "-1": 0}}, "ground_state": {"method": "r²SCAN", "program": "our DFT code", "energy_above_hull_meV_per_atom": 0, "magnetic_order": "none"}, "notes_on_the_results": {"notes": ["Charges from +1 to −1 were calculated, in a supercell of 63 atoms whose images lie 9.5 Å apart. There, at one mean-value k-point, away from Γ, VASP relaxed ten defect structures with PBEsol, and then, with r²SCAN, the best at each charge that the defect held. A relaxation stops, often at its first step in the second functional, once it is predicted to gain under 4 meV more in the first or 8 meV in the second, and that gain is counted. One that runs out of steps may have up to 50 meV left. The size correction (after Kumagai and Oba) uses a static permittivity of 16.7 to 20.0 by axis. Of three sites it is on the one that is lowest at a charge of −1, by 0.17 and 0.19 eV in PBEsol. Its other charges were started only there, and on another site its levels may differ. Of the four sites that P has, only three were calculated.", "Aligned by the mean electrostatic potential, HSE06's valence-band top lies 0.57 eV below r²SCAN's, and its conduction-band bottom 0.01 eV above r²SCAN's, whose gap is 1.29 eV with the supercell's settings. Unless it is said below, a deep level stays put while those edges move, so its depth changes by that edge's shift.", "At a charge of −1, it has 3 Si at 2.35 to 2.40 Å and 1 Fe at 2.37 Å, where P had 3 Si at 2.25 to 2.33 Å and 1 Fe at 2.30 Å. At a charge of 0, with one unpaired electron and 60% of the atoms' spin on two Fe, it has 1 Fe at 2.32 Å and 3 Si at 2.35 to 2.45 Å, where P had 3 Si at 2.25 to 2.33 Å and 1 Fe at 2.30 Å. At a charge of +1, with two unpaired electrons and 79% of the atoms' spin on two Fe, it has 3 Si at 2.34 to 2.43 Å and 1 Fe at 2.38 Å, where P had 3 Si at 2.25 to 2.33 Å and 1 Fe at 2.30 Å.", "Where a closed shell's last filled and first empty orbitals lay close in energy and were at least partly localised, our DFT code relaxed it in r²SCAN both without spin and as a triplet. For the charge of +1, where they lay 0.23 eV apart, the triplet was then relaxed in VASP too, and there it lies 1.32 eV lower than the closed shell once the spread carriers have moved with the band edges (0.17 eV lower before), and so takes its place. No state with opposed spins and no net moment was sought.", "The following capture's numbers are only for information, and aren't settled, since its level isn't. At a charge of 0 the defect can capture an electron from the conduction-band bottom, which frees 1.00 eV. The atoms then move, by 0.7 amu^½ Å in mass-weighted distance, and give 0.09 eV to phonons, so the emission peaks at 0.91 eV. Of that relaxation, 0.03 eV is the correction for the cell's size, mostly for the ions' polarisation beyond it. The motion and its forces are only those within the cell. They relax too little within the cell for the phonons' energy to be told from noise, but by a classical estimate the band is 0.16 eV wide at half its height at 300 K. As it came, that energy is 46 meV, for a Huang–Rhys factor of 1.9, which is only for information. The two states' parabolas cross 2.4 eV up, which is the classical barrier to capture without light. Any error in HSE06's gap passes into these energies. With so little relaxation the barrier can't be told from noise either. In our tests in GaN, this method's emission peaks were 0.15 to 0.9 eV too low.", "This method gives each carrier all of its band edge's move from r²SCAN to HSE06, or none of it, though a carrier may really take a part. Carriers that several atoms near the defect share are given none, which may leave the calculated state too low at a charge of +1 and 0. That leaves the list of stable charges and the levels (+1/0) and (0/−1) unsettled.", "These numbers aren't settled, and are only for information. The charges that came out stable are +1, 0 and −1. Counted from the valence-band top, the runs put the level (+1/0) at 0.66 eV and the level (0/−1) at 0.87 eV.", "The charge 0 is stable by only 0.11 eV, which is within this method's error, so it may not be stable at all. Each charge's spin was chosen at a k-point that splits degenerate levels, and in PBEsol unless another came close there or a triplet was run as above, so a higher one may be the true one. Only the nearest neighbours are listed, so longer bonds may be left out. HSE06 may make the gap of a non-magnetic compound of Fe far too wide, as it does pyrite's by over 1 eV, so levels may lie nearer one edge or both than is given. The edges' error also passes into the formation energies of charged states, and of those with a shallow or localised carrier."]}, "run_times": {"this_property": ["Our DFT code, r²SCAN single point (9 atoms, 75 k-points): 10 s on 4 vCPUs (Intel Xeon 6975P-C).", "Our DFT code, HSE06 single point with band energies (9 atoms, 120 k-points, bands at 8 k-points): 3.6 min on 16 vCPUs (AMD EPYC).", "Our DFT code, r²SCAN single point with band energies (9 atoms, 150 k-points, bands at 4 k-points): 14 s on 4 vCPUs (Intel Xeon 6975P-C).", "Our DFT code, r²SCAN DFPT Γ-point phonons, permittivity and Born charges with their ground state (9 atoms, 120 k-points, further k-points of its own for the field's response): 60 s on 16 vCPUs (AMD EPYC).", "pydefect, finite-size charge corrections, 14 runs: 1 to 3 s each on 4 vCPUs, summing to 24 s.", "Our DFT code, r²SCAN relaxation of a supercell's atoms, to compare its spins, 2 runs (63 atoms, 1 k-point): 31 s (2 steps) and 5.8 min (spin-polarised, 5 steps) on 4 vCPUs (Intel Xeon).", "Its runs, timed or not, include those on the perfect crystal, and any on an element, but not those behind its hull of competing phases."]}}